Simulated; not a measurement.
{"formula": "YTi4Ru5", "space_group": "P4/mmm", "property": "orbital make-up of the electronic states", "method": {"name": "r²SCAN, with Löwdin's projections of the states", "program": "our DFT code", "known_error": "In our tests on 61 crystals, our DFT code and VASP agreed within 0.05 eV on a centre and 1 point on a share nine times in ten, but another choice of orbitals often changes a share by 10 to 60% of itself, and typically moves a centre by 0.1 eV, or by 0.3 for an early metal's d and 0.7 for a metal's p."}, "notes": ["Our DFT code projects the states on free atoms' orbitals, made orthogonal by Löwdin's method, and our own script averages over energy, so counts and shares are approximate.", "A shell's centre is the mean energy of the middle 80% of its filled states, over all its element's atoms, and its marks are the means around their 10% and 90% points. Its count includes its share of the bonds, so a formally empty shell has one too.", "Energies are from the Fermi level, and states are counted down to −12 eV, or −17 for Y 4d and Ti 3d. A shell may have gaps between its marks, so its centre is a mean and needn't be a level. Weight in a distant band can pull a mark far out, and the centre too.", "Densities of states are of both spins, and are converged to about 5%, except beside narrow peaks and in dips. Those at the Fermi level are averaged over about 0.1 eV, so beside a steep edge they take in its tail.", "The rest of the states lies in shells that aren't named, such as most elements' outer s, or in no orbital, as between the atoms. Most metals' empty p shells aren't projected on, so their neighbours' counts and shares take in part of that weight.", "The d shell of Y is wide enough to take in part of the neighbours' states, so its weight in the filled states and at the Fermi level can be too high."], "values": {"filled_shells": {"Y 4d": {"electrons_per_atom": 2.2, "centre_eV": -2.26, "lower_mark_eV": -4.0, "upper_mark_eV": -0.6}, "Ti 3d": {"electrons_per_atom": 2.7, "centre_eV": -2.51, "lower_mark_eV": -4.2, "upper_mark_eV": -0.8}, "Ru 4d": {"electrons_per_atom": 7.4, "centre_eV": -2.61, "lower_mark_eV": -4.1, "upper_mark_eV": -1.1}}, "states_at_the_fermi_level_per_eV_per_atom": 0.27, "mean_states_per_eV_per_atom_in_ranges_from_the_fermi_level": {"−1.5 to 0 eV": 0.79, "−0.3 to 0 eV": 0.28, "0 to 0.3 eV": 0.25, "0 to 1.5 eV": 0.9}, "shares_at_the_fermi_level_percent": {"Ti 3d": 31, "Ru 4d": 29, "Y 4d": 11, "the rest": 28}, "states_at_the_fermi_level_per_eV_per_atom_of_its_element": {"Y 4d": 0.3, "Ti 3d": 0.21, "Ru 4d": 0.16}}, "structure": {"cell": {"a": 3.11, "c": 15.913}, "sites": [["Y", "1a", 0, 0, 0], ["Ti", "2g", 0, 0, 0.2102], ["Ti", "2g", 0, 0, 0.4036], ["Ru", "1d", 0.5, 0.5, 0.5], ["Ru", "2h", 0.5, 0.5, 0.1232], ["Ru", "2h", 0.5, 0.5, 0.3106]], "relaxed_in": "r²SCAN", "starting_structure": "a calculated one from the Alexandria database"}, "ground_state": {"method": "r²SCAN", "program": "our DFT code", "energy_above_hull_meV_per_atom": 31, "magnetic_order": "none"}, "notes_on_the_results": {"notes": ["Within 1.5 eV of the Fermi level the density of states, per eV and atom and averaged over about 0.1 eV, is highest (1.96) at +1.40 eV. Within 1.5 eV of the Fermi level it is lowest (0.22) at +0.35 eV."]}, "run_times": {"this_property": ["Our DFT code, r²SCAN single point with density of states (10 atoms, 363 k-points, 2,205-point k-mesh for the density of states): 16 s on 16 vCPUs (AMD EPYC)."]}}